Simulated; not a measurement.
{"step": "SiHN(CH3)2* → N(CH3)2* + SiH*", "face": "ZrSi₂(021)", "about": "Part of a network of reactions for the thermal atomic layer deposition of ZrSi2 on itself. The slab was cut from the crystal at rev-vdW-DF2's lattice (a = 3.698, b = 14.789, c = 3.674 Å), and is 8.9 Å thick, with its lowest 56% of atoms held and Si outermost. In rev-vdW-DF2 it had the lowest surface energy, by only 2.8%, of 36 endings of 9 low-index faces that aren't polar, each in its smallest cell, at chemical potentials midway between those of the film's equilibria with its two neighbouring solids. In rev-vdW-DF2's tests of this slab with Cl, CO and an adatom, a finer k-mesh than the energies' moved an energy of adsorption by up to 0.02 eV (1.3%), a wider cell (where the site was the same) by 0.03 eV (2.3%), and more held layers by 0.10 eV (7.1%), where the percentages are of those energies' mean size. By rev-vdW-DF2's static energies this ending would take up more Si even at the film's Si-poor limit, so a lone fragment here binds to a face that would probably be partly covered.", "method": "Plane-wave PAW DFT in our DFT code. rev-vdW-DF2 made the structures and vibrations, from starts that learned potentials proposed, and r²SCAN+rVV10, optB88-vdW and RPBE are single points on those structures. optB88-vdW is close kin to rev-vdW-DF2, so their agreement shows little, and RPBE has no dispersion, so it binds large fragments too weakly. A star marks what is adsorbed. Each fragment is alone in its cell on a clean face, where a film that grows is crowded and rough. Energies are electronic, with no zero-point energy unless they say so. The slab is Zr18Si36, with its lowest 30 atoms held, in a cell of 0.92 nm² by 25 Å, with a dipole correction. Its k-mesh is 2×2 shifted for structures and 3×3 for energies, which are extrapolated from a Gaussian smearing of 0.2 eV. Each energy had a search for lower electronic states. rev-vdW-DF2's also tested for a magnet, and the other methods have spin only where it found one. Wavenumbers are with the slab held still, so by the reduced mass the stretch of a bond to one of its atoms is too low, by up to about half where that atom is much the lighter. Reactants and products are each at their lowest found, and apart, from runs that aren't among those timed here. Atoms count as bonded within 1.22 times the sum of their covalent radii plus 0.1 Å, and hollows of different stacking aren't told apart.", "search": "The learned potential PET-MAD began 18 scans and 40 guesses with the bonds half made, and refined the lowest, which it also tried at 24 other places. Another learned potential climbed from 32 copies of the lowest tops. DFT tried 4 of the lowest paths, and a lower one may exist. Moves between sites and conformers are taken to be faster than the step. One calculator jumped between all these structures, which is the likely cause of any warning on its trajectory's energy.", "known_errors": ["Against 15 barriers of small molecules on Ru, Rh, Ir and NiAl, derived from measurements (three are those of functionals that match molecular beams, one of them RPBE), the mean absolute error was 0.41 eV (46% of the mean size) in rev-vdW-DF2, 0.50 (55%) in r²SCAN+rVV10, 0.35 (39%) in optB88-vdW and 0.16 (18%) in RPBE. On average rev-vdW-DF2 put the 7 from the gas 0.56 eV (77%) too low, the 5 splittings on the surface 0.29 eV (31%) too low and the 3 recombinations 0.28 eV (22%) too high. In rev-vdW-DF2, 29 differences between them of over 0.2 eV (0.87 on average) were 58% off, and 86% had the right sign. So rev-vdW-DF2 missed our pass mark (0.2 eV and 25%, with differences under 50% off and 85% right in sign). RPBE met it. Trends between faces are barely tested. No measured case had a halogen, a precursor or a large ligand, or was on Mo or a silicide.", "A random 162 steps were searched again on PET-MAD alone, about three times as hard and from another seed. In rev-vdW-DF2 its top was over 0.1 eV lower (about 14% of a typical barrier) in 24, and that much higher in 11. Only 10 of the lower ones were converged saddles that lead to the products, and those were at most 0.5 eV lower.", "As a test of the program alone, VASP made r²SCAN+rVV10 single points on the same structures for 1099 steps of smaller fragments without spin. Its barriers differed from our DFT code's by a mean 0.004 eV (0.6% of their mean size), and by at most 0.03."], "outcome": "The top is a saddle that was converged on DFT's forces, with a negative curvature along its mode. DFT relaxations from its two sides gave the structures before and after it. Those could stop at 0.05 eV/Å, so either may be a shelf and no true minimum.", "top_above_the_reactants_eV": {"rev-vdW-DF2": 0.34, "r²SCAN+rVV10": 0.43, "optB88-vdW": 0.34, "RPBE": 0.63, "range": "0.29 eV, 67% of their mean size (0.09 eV without RPBE)"}, "reaction_energy_eV": {"rev-vdW-DF2": -0.82, "r²SCAN+rVV10": -0.89, "optB88-vdW": -0.79, "RPBE": -0.45, "range": "0.44 eV, 60% of their mean size (0.10 eV without RPBE)", "signs": "agree"}, "rates": {"about": "By transition-state theory, at kT/h over the highest in free energy of the top and the two sides, with no tunnelling, diffusion or count of equivalent paths. Where two fragments meet, a constant is per site, and is to be multiplied by both coverages. The adsorbate's atoms vibrate harmonically on a rigid slab, with imaginary modes and those under 50 cm⁻¹ raised to that, which understates the entropy of what is loosely bound.", "°C": [200, 300, 400], "forward": {"rev-vdW-DF2_zero_point_change_to_the_top_eV": -0.04, "rev-vdW-DF2_prefactor_over_the_top_at_300_°C_per_s": "8.7e+11", "log10_rate_constant_per_s": {"rev-vdW-DF2": [8.7, 9.3, 9.7], "r²SCAN+rVV10": [7.8, 8.5, 9.1], "optB88-vdW": [8.7, 9.3, 9.7], "RPBE": [5.6, 6.8, 7.6], "range": [3.1, 2.5, 2.1], "range_without_RPBE": [0.9, 0.8, 0.6]}}, "backward": {"rev-vdW-DF2_zero_point_change_to_the_top_eV": -0.03, "rev-vdW-DF2_prefactor_over_the_top_at_300_°C_per_s": "1.1e+13", "log10_rate_constant_per_s": {"rev-vdW-DF2": [1.0, 3.1, 4.6], "r²SCAN+rVV10": [-0.7, 1.8, 3.5], "optB88-vdW": [1.3, 3.4, 4.8], "RPBE": [1.9, 3.9, 5.3], "range": [2.6, 2.1, 1.8], "range_without_RPBE": [2.0, 1.6, 1.3]}}}, "in_rev-vdW-DF2": {"apart": {"SiHN(CH3)2*": "Si to 2 Si and 2 Zr; H to 1 Zr", "N(CH3)2*": "N to 1 Si and 1 Zr", "SiH*": "Si to 2 Si and 2 Zr"}, "along_the_path": {"before": {"eV_against_the_top_on_the_structures_mesh": -0.29, "parting_N5–Si10_Å": 1.93, "bonded": "N to 1 Si; Si to 2 Si and 1 Zr"}, "top": {"eV_against_the_top_on_the_structures_mesh": 0.0, "parting_N5–Si10_Å": 2.53, "bonded": "N to 1 Si; Si to 2 Si and 1 Zr"}, "after": {"eV_against_the_top_on_the_structures_mesh": -0.54, "parting_N5–Si10_Å": 4.1, "bonded": "N to 1 Si; Si to 2 Si and 2 Zr"}}, "at_the_top": {"bonds_to_the_slab_Å": {"N5–Si(s)": [1.86], "Si10–Si(s)": [2.33, 2.65], "Si10–Zr(s)": [2.61]}, "own_bonds_Å": {"C1–N5": 1.47, "N5–C6": 1.47, "Si10–H11": 1.5}, "bader_charge_e": -0.65, "bader_charges_e": {"C1": 0.29, "N5": -1.34, "C6": 0.3, "Si10": 0.67}, "work_function_eV": {"clean": 4.95, "with_it": 4.09}, "d_band_centre_of_the_bonded_atoms_when_clean_eV": 1.29, "largest_move_of_a_slab_atom_Å": 0.13, "wavenumbers_cm-1": "194i 75 102 110 204 232 235 264 269 303 337 469 485 544 895 1017 1066 1116 1118 1199 1376 1400 1418 1432 1436 1448 2091 2862 2885 2938 2948 2980 2983", "structure_Å": "C1 0.00 0.00 2.00; H2 -0.08 0.90 1.38; H3 0.40 0.30 2.99; H4 -1.01 -0.42 2.16; N5 0.90 -0.97 1.37; C6 1.06 -2.14 2.25; H7 0.09 -2.66 2.41; H8 1.77 -2.86 1.82; H9 1.44 -1.81 3.23; Si10 3.19 0.03 0.98; H11 3.42 0.27 2.45; Si(s) 0.64 -1.34 -0.43; Zr(s) 3.28 -1.00 -1.41; Si(s) 2.58 1.79 -0.41; Si(s) 5.66 -0.37 0.08"}}, "run_times": ["a search for a fragment's poses with the learned potential PET-MAD (65 atoms): 415 s on 16 vCPUs (AMD EPYC).", "a search for a step's saddles with the learned potential PET-MAD (65 atoms): 671 s on 16 vCPUs (AMD EPYC).", "rev-vdW-DF2 search for a saddle and its ends in our DFT code, with the learned potential PET-MAD choosing the steps, 2 runs (65 atoms): 244 to 537 s each on 16 vCPUs (AMD EPYC, Intel Xeon).", "rev-vdW-DF2 relaxation of a slab in our DFT code (54 atoms): 18 s on 16 vCPUs (AMD EPYC).", "rev-vdW-DF2 single point on a slab in our DFT code, with a search for lower electronic states, 3 runs (54 to 65 atoms): 11 to 197 s each on 16 vCPUs (AMD EPYC).", "r²SCAN+rVV10 single point on a slab in our DFT code, with a search for lower electronic states, 2 runs (54 to 65 atoms): 105 to 107 s each on 16 vCPUs (Intel Xeon).", "optB88-vdW single point on a slab in our DFT code, with a search for lower electronic states, 2 runs (54 to 65 atoms): 50 to 70 s each on 16 vCPUs (Intel Xeon).", "RPBE single point on a slab in our DFT code, with a search for lower electronic states, 2 runs (54 to 65 atoms): 16 to 24 s each on 16 vCPUs (AMD EPYC).", "searches for saddles and their ends with a learned potential, and not DFT (65 atoms): 5 s on one shared H100.", "rev-vdW-DF2 force constants of an adsorbate by finite differences in our DFT code, 2 runs (65 atoms): 184 to 817 s each on 16 vCPUs (AMD EPYC, Intel Xeon)."]}